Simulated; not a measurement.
{"material": "amorphous Si₀.₇Hf₀.₃O₂ on monolayer WSe₂", "family": "amorphous insulators on monolayer channels", "design": {"channel": "WSe2", "host": "Si", "guest": "Hf", "share": 0.3, "nitrogen": 0}, "what": "one cell of amorphous Si₀.₇Hf₀.₃O₂", "formula": "Hf11O74Si26", "method": "Quenched from the melt with the learned potential PET-MAD, which also gave the vibrations, and relaxed with its cell in r²SCAN (our DFT code). The gap with vibrations is from one snapshot, so its difference from the gap at rest is noisy. A gap is at Γ. It passes over one filled level for every 20 anions, and up to as many empty ones that are spread over fewer than ten atoms. The optical permittivity is from r²SCAN in VASP.", "check_against_measurements": {"summary": "This method failed its check, against 20 barriers for holes by photoemission on MoS₂ and WS₂ of one or more layers. A change of insulator was 1.31 eV off (root mean square), where 0.5 was allowed and predicting no change gives 1.28. The values were 1.0 eV off, and the worst, one each of TiO₂ and ZnO, 2.5 eV. Three changes of channel on silica were 0.95 eV off, against 0.57. Six conduction edges by internal photoemission were from 0.4 eV too low to 1.4 eV too high. These figures are from before hydrogen was tethered to the anions in the melt. The channel's gap, which the barrier for electrons subtracts, is unchecked, as are the density, the permittivity and the bonds.", "properties": {}}, "caveats": ["By our own rule, a cell is partly crystallised if its cations' strongest Bragg peak is over half a perfect crystal's. Glassy ones have 0.15 to 0.4 of it, and some lie between.", "The hybrid's gaps of these glasses can miss those of real films by about 2 eV either way. Silica's is 9.9 eV against a measured 8.9 (Afanas'ev and Stesmans, 2000)."], "quench_ps": 13.8, "partly_crystallised": false, "density_g_cm3": 3.949, "optical_permittivity_zz": 2.563, "gap_ev": {"r2scan": 5.24, "hse06": 6.398, "dielectric_dependent_pbe0": 8.569, "dielectric_dependent_pbe0_with_vibrations": 8.369}, "cations": {"Hf": {"anions_around": 5.273, "median_bond_angstrom": 1.991}, "Si": {"anions_around": 4.038, "median_bond_angstrom": 1.62}}, "largest_force_left_ev_angstrom": 0.042, "structure_from_learned_potential": {"lattice_angstrom": [[12.01, 0.0, 0.0], [0.0, 12.01, 0.0], [0.0, 0.0, 12.01]], "sites_fractional": [["Hf", 0.8997, 0.3608, 0.9191], ["O", 0.6613, 0.8299, 0.284], ["O", 0.7048, 0.1964, 0.8475], ["Si", 0.9679, 0.5283, 0.2], ["Si", 0.0435, 0.2799, 0.2207], ["Si", 0.1268, 0.6977, 0.1233], ["Si", 0.0764, 0.0719, 0.1073], ["O", 0.456, 0.5191, 0.5919], ["O", 0.0443, 0.7531, 0.4598], ["O", 0.1142, 0.0134, 0.9933], ["O", 0.1094, 0.2022, 0.1277], ["O", 0.921, 0.3339, 0.7604], ["Si", 0.844, 0.8437, 0.8467], ["O", 0.8451, 0.8524, 0.7081], ["Si", 0.738, 0.6031, 0.8634], ["O", 0.7089, 0.5865, 0.7306], ["O", 0.4414, 0.5639, 0.0494], ["O", 0.122, 0.689, 0.6801], ["O", 0.779, 0.0082, 0.316], ["O", 0.8381, 0.5099, 0.1723], ["Si", 0.1634, 0.0038, 0.664], ["O", 0.9353, 0.8161, 0.2849], ["O", 0.341, 0.6276, 0.3642], ["O", 0.9676, 0.2782, 0.5554], ["O", 0.4212, 0.8743, 0.9145], ["O", 0.7451, 0.1173, 0.0887], ["Si", 0.8702, 0.3238, 0.6371], ["O", 0.2462, 0.6495, 0.0861], ["Hf", 0.3249, 0.8377, 0.7892], ["O", 0.0416, 0.4303, 0.9522], ["Si", 0.3715, 0.5005, 0.332], ["O", 0.3279, 0.0971, 0.3269], ["O", 0.5635, 0.26, 0.6889], ["O", 0.5224, 0.0539, 0.9779], ["Si", 0.4451, 0.2155, 0.6458], ["Si", 0.5745, 0.7893, 0.1907], ["O", 0.6934, 0.3745, 0.2703], ["Hf", 0.0009, 0.7709, 0.6137], ["Hf", 0.9316, 0.9777, 0.2826], ["O", 0.1217, 1.0, 0.2163], ["O", 0.7492, 0.9328, 0.8825], ["O", 0.499, 0.2596, 0.2478], ["O", 0.2577, 0.4449, 0.0087], ["Hf", 0.2275, 0.2145, 0.7336], ["O", 0.0364, 0.4117, 0.198], ["O", 0.186, 0.552, 0.8347], ["Si", 0.8568, 0.1928, 0.0981], ["Hf", 0.6904, 0.9037, 0.6514], ["O", 0.4797, 0.748, 0.4717], ["O", 0.1009, 0.2597, 0.3397], ["O", 0.1512, 0.0776, 0.778], ["Hf", 0.0607, 0.1769, 0.4716], ["Hf", 0.2829, 0.9649, 0.2559], ["O", 0.454, 0.7728, 0.2483], ["Si", 0.7394, 0.4198, 0.1531], ["O", 0.4433, 0.1358, 0.5415], ["O", 0.5036, 0.475, 0.3205], ["Si", 0.0888, 0.8878, 0.9475], ["O", 0.1325, 0.7333, 0.254], ["O", 0.6871, 0.6107, 0.5266], ["O", 0.3593, 0.9618, 0.1108], ["O", 0.1825, 0.8472, 0.8618], ["Si", 0.3939, 0.7512, 0.3683], ["Si", 0.6735, 0.9398, 0.3628], ["O", 0.6349, 0.4666, 0.084], ["O", 0.2411, 0.5072, 0.6266], ["O", 0.566, 0.2909, 0.4379], ["O", 0.28, 0.9363, 0.6664], ["O", 0.1936, 0.3324, 0.8341], ["Si", 0.5677, 0.3526, 0.3185], ["Si", 0.4605, 0.943, 0.024], ["O", 0.5767, 0.7939, 0.6854], ["O", 0.0274, 0.6079, 0.1083], ["O", 0.9666, 0.8763, 0.891], ["O", 0.8055, 0.4976, 0.9076], ["O", 0.7745, 0.2285, 0.6379], ["Si", 0.0208, 0.7231, 0.3325], ["O", 0.0946, 0.8075, 0.0546], ["Hf", 0.6799, 0.0697, 0.9494], ["Hf", 0.5453, 0.6588, 0.5894], ["O", 0.9268, 0.2057, 0.9828], ["Si", 0.5748, 0.5806, 0.0489], ["O", 0.5636, 0.0149, 0.3548], ["Si", 0.2211, 0.6063, 0.717], ["O", 0.9765, 0.5953, 0.3177], ["O", 0.1762, 0.122, 0.582], ["O", 0.3127, 0.4776, 0.2131], ["O", 0.9914, 0.0455, 0.4176], ["Si", 0.3468, 0.4468, 0.5673], ["O", 0.059, 0.9294, 0.6312], ["O", 0.8102, 0.718, 0.8798], ["Si", 0.1676, 0.4409, 0.9091], ["O", 0.7005, 0.903, 0.4914], ["O", 0.8882, 0.6497, 0.6144], ["O", 0.6145, 0.6731, 0.1382], ["O", 0.3509, 0.3203, 0.6248], ["O", 0.618, 0.6163, 0.9257], ["O", 0.7961, 0.3246, 0.0733], ["O", 0.9153, 0.2311, 0.219], ["Hf", 0.478, 0.1524, 0.3782], ["O", 0.8184, 0.4412, 0.5962], ["O", 0.9424, 0.0509, 0.1269], ["Si", 0.6739, 0.1872, 0.7156], ["O", 0.5612, 0.8777, 0.0895], ["O", 0.3775, 0.1609, 0.751], ["O", 0.6496, 0.0553, 0.6943], ["Si", 0.7821, 0.5696, 0.6137], ["O", 0.3227, 0.4261, 0.4354], ["O", 0.3337, 0.6829, 0.7319], ["Si", 0.3167, 0.5332, 0.0901], ["O", 0.3044, 0.8509, 0.3728]]}, "structure_after_r2scan": {"lattice_angstrom": [[11.457, 0.141, 0.359], [0.141, 11.675, -0.014], [0.359, -0.014, 12.202]], "sites_fractional": [["Hf", 0.886, 0.3409, 0.9011], ["O", 0.6556, 0.8261, 0.285], ["O", 0.7268, 0.2292, 0.8401], ["Si", 0.9572, 0.5354, 0.2007], ["Si", 0.0452, 0.2783, 0.2096], ["Si", 0.1194, 0.7068, 0.1164], ["Si", 0.0847, 0.0642, 0.0943], ["O", 0.4593, 0.5084, 0.5695], ["O", 0.0567, 0.7395, 0.4599], ["O", 0.1263, 0.0101, 0.9781], ["O", 0.1062, 0.2019, 0.1053], ["O", 0.9484, 0.3257, 0.7464], ["Si", 0.8504, 0.8453, 0.8407], ["O", 0.8345, 0.858, 0.7056], ["Si", 0.7337, 0.6035, 0.8626], ["O", 0.6964, 0.5886, 0.7355], ["O", 0.433, 0.5384, 0.0465], ["O", 0.1337, 0.6884, 0.6852], ["O", 0.7659, 0.0203, 0.3271], ["O", 0.8209, 0.5238, 0.1816], ["Si", 0.1791, 0.9968, 0.6572], ["O", 0.9309, 0.8347, 0.3105], ["O", 0.3211, 0.6337, 0.3681], ["O", 0.0077, 0.2834, 0.5392], ["O", 0.4325, 0.8913, 0.9189], ["O", 0.7305, 0.1198, 0.1069], ["Si", 0.8999, 0.3211, 0.6246], ["O", 0.2461, 0.6545, 0.0786], ["Hf", 0.3676, 0.8366, 0.7835], ["O", 0.0253, 0.4158, 0.9462], ["Si", 0.3493, 0.5025, 0.3323], ["O", 0.2899, 0.1038, 0.3603], ["O", 0.5769, 0.2692, 0.6835], ["O", 0.5432, 0.0685, 0.9782], ["Si", 0.4622, 0.2065, 0.6457], ["Si", 0.5614, 0.7955, 0.1964], ["O", 0.6872, 0.3636, 0.2705], ["Hf", 0.0115, 0.767, 0.6126], ["Hf", 0.9302, 0.999, 0.2885], ["O", 0.1292, 0.0001, 0.2055], ["O", 0.7666, 0.9402, 0.9016], ["O", 0.4848, 0.2497, 0.2569], ["O", 0.2334, 0.4362, 0.0234], ["Hf", 0.2291, 0.2101, 0.7334], ["O", 0.0224, 0.412, 0.1908], ["O", 0.1909, 0.5527, 0.8463], ["Si", 0.856, 0.1802, 0.1037], ["Hf", 0.6777, 0.9107, 0.6497], ["O", 0.4613, 0.7493, 0.4785], ["O", 0.119, 0.2651, 0.3146], ["O", 0.1507, 0.0681, 0.7721], ["Hf", 0.112, 0.1759, 0.4494], ["Hf", 0.2868, 0.966, 0.2652], ["O", 0.4302, 0.8055, 0.2619], ["Si", 0.7387, 0.4179, 0.1575], ["O", 0.4797, 0.1128, 0.5515], ["O", 0.4877, 0.4756, 0.3103], ["Si", 0.1024, 0.8817, 0.9301], ["O", 0.1287, 0.7454, 0.2438], ["O", 0.682, 0.6193, 0.538], ["O", 0.3667, 0.9889, 0.1186], ["O", 0.2121, 0.8299, 0.8592], ["Si", 0.3704, 0.7603, 0.3828], ["Si", 0.6587, 0.9395, 0.3636], ["O", 0.6346, 0.459, 0.0843], ["O", 0.2421, 0.4931, 0.6407], ["O", 0.5408, 0.2974, 0.4413], ["O", 0.3022, 0.9268, 0.6658], ["O", 0.2075, 0.3282, 0.8404], ["Si", 0.5531, 0.3492, 0.3186], ["Si", 0.4719, 0.9597, 0.0259], ["O", 0.5451, 0.8111, 0.6947], ["O", 0.0192, 0.6137, 0.1064], ["O", 0.9863, 0.8677, 0.8603], ["O", 0.797, 0.4868, 0.8954], ["O", 0.8017, 0.221, 0.6272], ["Si", 0.02, 0.7297, 0.3366], ["O", 0.081, 0.8125, 0.0437], ["Hf", 0.7088, 0.093, 0.95], ["Hf", 0.5228, 0.6597, 0.597], ["O", 0.895, 0.1754, 0.969], ["Si", 0.5655, 0.575, 0.056], ["O", 0.5357, 0.0071, 0.3473], ["Si", 0.2313, 0.6009, 0.7263], ["O", 0.9695, 0.6024, 0.3161], ["O", 0.2012, 0.1167, 0.5812], ["O", 0.2857, 0.4825, 0.2198], ["O", 0.0102, 0.0587, 0.4123], ["Si", 0.3451, 0.4348, 0.5611], ["O", 0.0719, 0.9264, 0.6197], ["O", 0.8152, 0.7155, 0.8724], ["Si", 0.1608, 0.4353, 0.9145], ["O", 0.678, 0.9065, 0.4924], ["O", 0.8898, 0.6499, 0.6204], ["O", 0.5804, 0.6659, 0.1538], ["O", 0.3562, 0.3033, 0.6112], ["O", 0.6145, 0.626, 0.9392], ["O", 0.815, 0.3248, 0.0813], ["O", 0.9166, 0.2144, 0.224], ["Hf", 0.4571, 0.1513, 0.3917], ["O", 0.8269, 0.4391, 0.5985], ["O", 0.9429, 0.0424, 0.1199], ["Si", 0.6941, 0.1993, 0.7146], ["O", 0.564, 0.8796, 0.0927], ["O", 0.3874, 0.1557, 0.7516], ["O", 0.6646, 0.0626, 0.7161], ["Si", 0.7794, 0.5701, 0.6186], ["O", 0.3023, 0.4225, 0.4362], ["O", 0.3589, 0.6682, 0.7246], ["Si", 0.3007, 0.5262, 0.0935], ["O", 0.2729, 0.861, 0.3952]]}, "run_times": ["r²SCAN and HSE06 on the channel in our DFT code, 2 runs (3 to 12 atoms): 24 to 45 s each on 16 vCPUs (AMD EPYC, Intel Xeon).", "melt, quench and vibrations of the glass with PET-MAD, 6 runs (111 atoms): 2,100 to 2,562 s each on 4 vCPUs (AMD EPYC).", "r²SCAN relaxation of the glass in our DFT code, 6 runs (111 atoms): 136 to 384 s each on 16 vCPUs (AMD EPYC, Intel Xeon).", "levels of the glass in our DFT code, once with HSE06 and twice with dielectric-dependent PBE0, 6 runs (111 atoms): 381 to 595 s each on 16 vCPUs (AMD EPYC, Intel Xeon).", "melt and quench of the film with PET-MAD, 16 runs (141 atoms): 845 to 2,476 s each on 4 vCPUs (AMD EPYC, Intel Xeon).", "relaxation of the sheet on the film with PET-MAD and D3, 16 runs (177 atoms): 141 to 790 s each on 4 vCPUs (AMD EPYC, Intel Xeon).", "r²SCAN+rVV10 relaxation of the stack in our DFT code, 16 runs (177 atoms): 93 to 211 s each on 16 vCPUs (AMD EPYC)."]}